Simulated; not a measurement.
{"formula": "Ge3N4", "space_group": "P31c", "property": "surface energy and band edges", "of": {"face": "(0 0 0 1)", "terminations": ["3 N, with 3 Ge at 0.25 Å beneath it as cut", "3 N, with Ge3N at 0.14 Å beneath it as cut"]}, "method": {"name": "r²SCAN on a slab, with HSE06 for the band edges that are marked so", "program": "dft", "known_error": "In our tests on ten faces, ionisation energies were on average 0.4 eV off in HSE06 and 0.8 in r²SCAN, and up to 1.1 and 1.7 too low (MgO), and seven faces' affinities 0.3 and 0.4 eV off on average, and up to 0.9 and 1.2; the surface energy is untested."}, "notes": ["The band edges are the crystal's own, and leave out the face's states in the gap, which either side may hold.", "The cut breaks 10.3 Ge–N (1.84 to 1.85 Å) bonds per nm², for the two new faces together.", "The slab's two sides differ, so its energy and stress are their means, and any pair of numbers is in the order of the terminations.", "The slab is bare and stoichiometric. A learned potential (PET-OMat) chose its cut and starting positions, from which r²SCAN relaxed it, with its middle held. A reconstruction may have been missed.", "The remaining notes are on the crystal's structure and ground state.", "The gap in r²SCAN is typically 20 to 30% too narrow, by our tests."], "structure": {"cell": {"a": 8.215, "c": 5.94}, "sites": [["Ge", "6c", 0.0823, 0.5115, 0], ["Ge", "6c", 0.0859, 0.8326, 0.2963], ["N", "2a", 0, 0, 0.2972], ["N", "2b", "1/3", "2/3", 0.9391], ["N", "6c", 0.0032, 0.6835, 0.0428], ["N", "6c", 0.0447, 0.3884, 0.2722]], "relaxed_in": "r²SCAN", "starting_structure": "a calculated one from the Materials Project", "slab": {"atoms": 84, "thickness_A": 17.8, "surface_cell": {"a": 8.21, "b": 8.21, "gamma": 120.0}}}, "values": {"mean_surface_energy_J_per_m2": 2.1, "ionisation_energy_eV": [6.78, 6.99], "electron_affinity_eV": [4.01, 4.22], "ionisation_energy_hse06_eV": [7.36, 7.61], "electron_affinity_hse06_eV": [3.57, 3.82], "empty_surface_states_below_conduction_bottom_eV": 0.57, "mean_tensile_surface_stress_averaged_over_directions_N_per_m": -0.1, "outer_atoms_move_out_from_slab_middle_A": [{"N": 0.06}, {"N": 0.1}]}, "ground_state": {"method": "r²SCAN", "program": "dft", "energy_above_hull_meV_per_atom": 0, "magnetic_order": "none"}, "run_times": {"this_property": ["The learned potential PET-OMat, first guess at the structure, which DFT may not use (28 atoms): 7 s on 4 vCPUs (AMD EPYC).", "The learned potential PET-OMat, screening and relaxations of candidate slabs, 5 runs: from 1.9 min (at most 128 atoms, 1 face) to 5.9 min (at most 200 atoms, 4 faces) on 16 vCPUs, summing to 20 min.", "r²SCAN single point, 23 runs: from 20 s (84 atoms, 9 k-points, cell with vacuum) to 15 min (140 atoms, 40 k-points, cell with vacuum) on 16 vCPUs, summing to 79 min.", "r²SCAN single point, 6 runs: from 15 s (56 atoms, 4 k-points, cell with vacuum) to 62 s (28 atoms, 90 k-points) on 4 vCPUs (AMD EPYC), summing to 3.2 min.", "r²SCAN relaxation in a fixed cell, 10 runs (cell with vacuum): from 16 s (56 atoms, 4 k-points, 6 steps) to 7.2 min (140 atoms, 21 k-points, 5 steps) on 16 vCPUs, summing to 23 min.", "HSE06 single point with band energies (28 atoms, 36 k-points, bands at 1 k-point): 52 s on 16 vCPUs (AMD EPYC).", "r²SCAN single point with band energies, 2 runs (28 atoms, bands at 1 k-point): 17 s (24 k-points) and 19 s (36 k-points) on 4 vCPUs (AMD EPYC).", "r²SCAN single point with band energies, 2 runs (cell with vacuum): 54 s (84 atoms, 9 k-points, bands at 8 k-points) and 3.4 min (140 atoms, 10 k-points, bands at 18 k-points) on 16 vCPUs.", "HSE06 single point, 2 runs (56 atoms, cell with vacuum): 4.5 min (4 k-points) and 42 min (12 k-points) on 16 vCPUs (AMD EPYC).", "HSE06 single point, 2 runs (84 atoms, cell with vacuum): 33 min (6 k-points) and 70 min (8 k-points) on 32 vCPUs (AMD EPYC).", "Together these used 101 vCPU-hours.", "These runs were for 5 cuts of its faces together."]}}